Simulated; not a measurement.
{"formula": "Rb3TlBe2F8", "space_group": "P-3m1", "property": "electric field gradients and quadrupole couplings", "method": {"name": "r²SCAN", "program": "dft", "known_error": "In our tests on 74 crystals, 83 quadrupole couplings of various elements lay typically 10% from the measured ones, and within 25% four times in five, though small ones can be far off."}, "notes": ["The gradients are for atoms at rest. Vzz is the tensor's principal value of largest size. A coupling is the size of eQVzz/h, for the isotope's tabulated quadrupole moment Q (Stone, IAEA, INDC(NDS)-0833, 2021). A site's number counts its element's sites in the structure's order.", "Spin–orbit coupling is left out, which can move the gradients at and beside Tl. In our tests it moved some heavy elements' by next to nothing, and Bi's in Bi₂Se₃ by over half.", "We haven't compared a gradient at Tl with measurement, so the known error doesn't cover it.", "The remaining notes are on the crystal's structure and ground state.", "Without spin–orbit coupling, the gap in r²SCAN of a halide of Tl or Pb is typically about 10% too narrow.", "With spin–orbit coupling a gap in r²SCAN is usually too narrow, so it needn't be nearer the real one than the gap without."], "structure": {"cell": {"a": 5.843, "c": 8.386}, "sites": [["Rb", "1a", 0, 0, 0], ["Rb", "2d", "1/3", "2/3", 0.2845], ["Tl", "1b", 0, 0, 0.5], ["Be", "2d", "1/3", "2/3", 0.7911], ["F", "2d", "1/3", "2/3", 0.9725], ["F", "6i", 0.1887, 0.8113, 0.7254]], "relaxed_in": "r²SCAN", "starting_structure": "a calculated one, made by putting other elements into a structure from the Materials Project or the Crystallography Open Database and relaxing it with the learned potential PET-OMat"}, "values": {"sites": {"Rb1": {"Vzz_1e21_V_per_m2": -2.69, "asymmetry": 0.0, "Vzz_axis": "along c", "isotope": "87Rb", "quadrupole_coupling_size_MHz": 8.7, "highest_NQR_line_MHz": 4.35}, "Rb2": {"Vzz_1e21_V_per_m2": 2.66, "asymmetry": 0.0, "Vzz_axis": "along c (towards a neighbouring F)", "isotope": "87Rb", "quadrupole_coupling_size_MHz": 8.59, "highest_NQR_line_MHz": 4.3}, "Tl": {"Vzz_1e21_V_per_m2": -10.5, "asymmetry": 0.0}, "Be": {"Vzz_1e21_V_per_m2": -0.166, "asymmetry": 0.0, "isotope": "9Be", "quadrupole_coupling_size_MHz": 0.212, "highest_NQR_line_MHz": 0.106}, "F1": {"Vzz_1e21_V_per_m2": 5.15, "asymmetry": 0.0}, "F2": {"Vzz_1e21_V_per_m2": 5.18, "asymmetry": 0.01}}}, "ground_state": {"method": "r²SCAN", "program": "dft", "energy_above_hull_meV_per_atom": 45, "magnetic_order": "none"}, "run_times": {"this_property": ["r²SCAN single point with electric field gradients (14 atoms, 240 k-points): 25 s on 4 vCPUs (Intel Xeon)."]}}